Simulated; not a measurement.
{"formula": "Ba2SmInSe5", "space_group": "Cmc2_1", "property": "relaxed structure and ground state", "method": {"name": "r²SCAN0", "program": "our DFT code", "in_general": "The crystal is relaxed with density functional theory in our DFT code, a plane-wave PAW code, using r²SCAN0, a hybrid of r²SCAN with a quarter of exact exchange, with spin. DFT starts from a learned potential's guess (PET-MAD or PET-OMat) where that lies near the starting structure, and from the starting structure too where the guess goes far. A few collinear magnetic orders are tried wherever a moment survives, and the relaxation keeps the starting symmetry unless such an order lowers it. All this is at 0 K, for perfectly ordered crystals, without zero-point energy, spin–orbit coupling, a Hubbard U or long-range dispersion forces. Here r²SCAN relaxes each crystal first and searches its magnetic orders. r²SCAN0 then relaxes it again on a coarser k-mesh, and its energy is corrected to the usual mesh by the change that r²SCAN shows between the two. In HSE06, where we tested it, that leaves an error of about 2 meV per atom in an insulator, and up to 20 in a metal. Where both functionals give a crystal no moments and a gap of over 0.15 eV, and r²SCAN shows that the coarser mesh displaces its structure, that is corrected in the same way.", "caveats": ["Sm's empty 4f level may really lie below the conduction band, and narrow the gap.", "r²SCAN0 is meant for wide gaps. In our tests, those that it put under 5 eV were 0.8 eV too wide on average.", "Holding 4f in the core can leave false steps in formation energy against La and Lu, which keep it in the valence. We haven't measured them in r²SCAN0. A frozen 4f shell overstates the lanthanides' contraction. In our r²SCAN tests against measured cells, insulators' volumes were typically 2% too large with Pr or Nd and 1 to 2% too small with Dy to Tm, against 0.5% too large with Y, La or Lu.", "Our PAW files hold the 4f electrons of Sm in the core, as those of a trivalent ion, so its 4f moments and levels are left out unless a method treats that shell by name."]}, "notes": ["Sm is calculated as trivalent, with its 4f electrons held in the core, so their moment and levels are left out. Its PAW file is pslibrary's, regenerated by Quantum ESPRESSO 7.5's atomic code with an added f projector that was set by agreement with VASP."], "values": {"volume_Å3_per_atom": 30.67, "density_g_per_cm3": 5.62, "band_gap_eV": 2.98, "least_direct_gap_eV": 2.98, "magnetic_order_without_4f_moments": "none"}, "structure": {"cell": {"a": 4.307, "b": 19.086, "c": 13.433}, "sites": [["Ba", "4a", 0, 0.1166, 0], ["Ba", "4a", 0, 0.1306, 0.3654], ["Sm", "4a", 0, 0.2105, 0.6616], ["In", "4a", 0, 0.4465, 0.2452], ["Se", "4a", 0, 0.0482, 0.6351], ["Se", "4a", 0, 0.2909, 0.0192], ["Se", "4a", 0, 0.3145, 0.3121], ["Se", "4a", 0, 0.3568, 0.6799], ["Se", "4a", 0, 0.4958, 0.9132]], "relaxed_in": "r²SCAN0", "starting_structure": "a measured one from the Crystallography Open Database", "before_relaxation": {"space_group": "Cmc2_1", "cell": {"a": 4.287, "b": 18.805, "c": 13.25}, "sites": [["Ba", "4a", 0, 0.1162, 0], ["Ba", "4a", 0, 0.1312, 0.3675], ["Sm", "4a", 0, 0.2108, 0.6642], ["In", "4a", 0, 0.4486, 0.2447], ["Se", "4a", 0, 0.0481, 0.6324], ["Se", "4a", 0, 0.291, 0.0208], ["Se", "4a", 0, 0.3143, 0.3153], ["Se", "4a", 0, 0.3588, 0.6814], ["Se", "4a", 0, 0.4948, 0.9163]]}}, "measured": ["Measured at 153 K: a = 4.287 Å, b = 18.805 Å and c = 13.250 Å (Yin et al., Inorganic Chemistry, 2012; COD 4329520). The relaxed volume is 3.4% larger. In the measured cell, the relaxed fractional coordinates put every atom within 0.06 Å of its measured place."], "notes_on_the_results": {"notes": ["Relaxed Ba₂SmInSe₅: space group Cmc2_1, 18 atoms in the primitive cell, 30.67 Å³ per atom, 5.62 g/cm³", "Neighbours: Ba1 and Ba2 have 8 Se at 3.28 to 3.95 Å [more Se from 4.61 Å]. Sm has 6 Se at 2.80 to 3.12 Å [SmSe₆ octahedron, uneven bonds, angles 85 to 97°]. In has 4 Se (1 at 2.51, 2 at 2.61 and 1 at 2.68 Å) [InSe₄, with angles of 96, 103, 111 and 119°]. Se1 has 2 In at 2.61 Å (111° apart), 1 Sm at 3.12 Å and 2 Ba at 3.63 and 3.95 Å. Se2 has 2 Sm at 2.88 Å (97° apart) and 3 Ba at 3.34 Å. Se3 has 1 In at 2.68 Å, 2 Sm at 2.99 Å and 3 Ba (2 at 3.57 and 1 at 3.58 Å). Se4 has 1 Sm at 2.80 Å and 4 Ba (2 at 3.28 and 2 at 3.30 Å). Se5 has 1 In at 2.51 Å and 4 Ba (2 at 3.30 and 2 at 3.36 Å). The shortest Sm–In distance is 3.86 Å.", "Formation energy: −2.061 eV per atom, from bcc Ba (space group Im-3m), rhombohedral Sm (space group R-3m), tetragonal In (space group I4/mmm) and trigonal Se (space group P3_121).", "Holding 4f in the core can leave false steps in formation energy against La and Lu, which keep it in the valence. We haven't measured them in r²SCAN0. A frozen 4f shell overstates the lanthanides' contraction. In our r²SCAN tests against measured cells, insulators' volumes were typically 2% too large with Pr or Nd and 1 to 2% too small with Dy to Tm, against 0.5% too large with Y, La or Lu. Sm's empty 4f level may really lie below the conduction band, and narrow the gap.", "Magnetism: no moments. Sm's 4f moment is left out, since its 4f electrons are held in the core.", "r²SCAN had relaxed the crystal to 30.83 Å³ per atom.", "Band gap (r²SCAN0): 2.98 eV, direct, at Γ. On this structure r²SCAN's gap is 1.63 eV, and direct. r²SCAN0 is meant for wide gaps. In our tests, those that it put under 5 eV were 0.8 eV too wide on average."]}, "run_times": {"this_calculation": ["The learned potential PET-OMat, first guess at the structure, which DFT may not use (18 atoms): 9 s on 4 vCPUs (AMD EPYC).", "Our DFT code, r²SCAN single point, 4 runs (18 atoms): from 16 s (10 k-points) to 60 s (80 k-points) on 4 vCPUs (AMD EPYC), summing to 2.6 min.", "Our DFT code, r²SCAN relaxation (18 atoms, 20 k-points, 7 steps): 15 s on 16 vCPUs (AMD EPYC).", "Our DFT code, r²SCAN0 relaxation (18 atoms, 10 k-points, 6 steps): 11 min on 16 vCPUs (AMD EPYC).", "Our DFT code, r²SCAN single point with band energies (18 atoms, 20 k-points, bands at 54 k-points): 63 s on 16 vCPUs (AMD EPYC).", "Our DFT code, r²SCAN single point with band energies (18 atoms, 20 k-points, bands at 5 k-points): 45 s on 4 vCPUs (Intel Xeon).", "Our DFT code, r²SCAN0 single point (18 atoms, 20 k-points): 1.7 min on 32 vCPUs (AMD EPYC).", "Together these used 4.5 vCPU-hours."]}}